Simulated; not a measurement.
{"series": "on Ge(100)-(2×1), with one SH and one H on each dimer, and every SH on the same side of the row: M(NMe₂)₄ binds at S–H and loses NMe₂ as HNMe₂", "what_changes": "the central atom M", "about": "These values are gathered from the members' own records, and the series may have further members that aren't given here. A pair of members is compared in the methods that have both. The methods disagree on it if two put it in opposite orders, each by more than any stated margin, and it's otherwise too close to tell if one is within that margin. Signs are counted likewise. A percentage is null where the mean size is within the margin. Agreement between methods doesn't show that they're right.", "quantities": [{"quantity": "the adsorption energy, in eV", "methods_and_checks": [{"for": ["Hf"], "about": "Plane-wave PAW DFT on slabs in the DFT code, with no zero-point terms. A learned potential proposed the structures, r²SCAN+rVV10 converged them, and any other method is a single point on those. This sort of step missed our check against measurements. Against 4 measured apparent activation energies, of silanes with silica's OH and of water with Al–CH₃, with zero-point terms added, r²SCAN+rVV10 was off by 0.27 eV on average (31% of their mean size), and too low in 2. On the same structures the error was 0.26 eV (30%) in HSE06-D3(BJ), 0.28 eV (33%) in rev-vdW-DF2, 0.48 eV (56%) in RPBE. Of 5 differences over 0.3 eV between those cases, r²SCAN+rVV10 had the right sign in 3, and was off by 0.45 eV (55%) on average. One reference was measured in supercritical CO₂, and one is our slope through two measured rates. No barrier of a metal precursor, or on a nitride, was checked. As a rough test of energies, one molecule's ligand exchanges in r²SCAN+rVV10 released this share of a whole cycle's measured heat, which includes the film's condensation: 72% for Al₂O₃. RPBE has no dispersion term, so can put a state that dispersion binds, as it does a large adsorbed molecule, far too high. The methods' agreement is therefore also counted without it."}, {"for": ["Ti"], "about": "Plane-wave PAW DFT on slabs in the DFT code, with no zero-point terms. A learned potential proposed the structures, r²SCAN+rVV10 converged them, and any other method is a single point on those. This sort of step missed our check against measurements. Against 4 measured apparent activation energies, of silanes with silica's OH and of water with Al–CH₃, with zero-point terms added, r²SCAN+rVV10 was off by 0.27 eV on average (31% of their mean size), and too low in 2. On the same structures the error was 0.26 eV (30%) in HSE06-D3(BJ), 0.28 eV (33%) in rev-vdW-DF2, 0.48 eV (56%) in RPBE. Of 5 differences over 0.3 eV between those cases, r²SCAN+rVV10 had the right sign in 3, and was off by 0.45 eV (55%) on average. One reference was measured in supercritical CO₂, and one is our slope through two measured rates. No barrier of a metal precursor, or on a nitride, was checked. As a rough test of energies, one molecule's ligand exchanges in r²SCAN+rVV10 released this share of a whole cycle's measured heat, which includes the film's condensation: 72% for Al₂O₃. RPBE has no dispersion term, so can put a state that dispersion binds, as it does a large adsorbed molecule, far too high. The methods' agreement is therefore also counted without it. A value “on a cluster” is a hybrid's on the slab, corrected to the named method on a cluster that is cut from it, and so isn't independent of that hybrid's."}], "members": [{"member": "Hf", "note": "Its own record lists a doubt.", "r²SCAN+rVV10": -0.69, "HSE06-D3(BJ)": -0.77, "rev-vdW-DF2": -0.6, "RPBE": 0.59, "ωB97M-V": -0.69}, {"member": "Ti", "r²SCAN+rVV10": -0.76, "HSE06-D3(BJ)": -0.84, "rev-vdW-DF2": -0.63, "RPBE": 0.68, "ωB97M-V on a cluster": -0.83}], "agreement": {"margin": 0.03, "all methods but RPBE and ωB97M-V on a cluster": {"on_each_member's_sign": {"agree": 2, "disagree": 0}, "on_each_pair's_order": {"agree": 0, "disagree": 0, "too_close_to_tell": 1}}, "all methods": {"on_each_member's_sign": {"agree": 0, "disagree": 2}, "on_each_pair's_order": {"agree": 0, "disagree": 1}}, "HSE06-D3(BJ) against r²SCAN+rVV10": {"on_each_member's_sign": {"agree": 2, "disagree": 0}, "on_each_pair's_order": {"agree": 1, "disagree": 0}, "mean_difference": -0.08, "mean_absolute_difference_as_percent_of_the_mean_size": 11.0, "mean_absolute_difference_in_changes_between_members_as_percent_of_their_mean_size": 0.0}, "rev-vdW-DF2 against r²SCAN+rVV10": {"on_each_member's_sign": {"agree": 2, "disagree": 0}, "on_each_pair's_order": {"agree": 0, "disagree": 0, "too_close_to_tell": 1}, "mean_difference": 0.11, "mean_absolute_difference_as_percent_of_the_mean_size": 15.2, "mean_absolute_difference_in_changes_between_members_as_percent_of_their_mean_size": 57.1}, "RPBE against r²SCAN+rVV10": {"on_each_member's_sign": {"agree": 0, "disagree": 2}, "on_each_pair's_order": {"agree": 0, "disagree": 1}, "mean_difference": 1.36, "mean_absolute_difference_as_percent_of_the_mean_size": 187.6, "mean_absolute_difference_in_changes_between_members_as_percent_of_their_mean_size": 228.6}}}, {"quantity": "the reaction energy, in eV", "methods_and_checks": [{"for": ["Hf"], "about": "Plane-wave PAW DFT on slabs in the DFT code, with no zero-point terms. A learned potential proposed the structures, r²SCAN+rVV10 converged them, and any other method is a single point on those. This sort of step missed our check against measurements. Against 4 measured apparent activation energies, of silanes with silica's OH and of water with Al–CH₃, with zero-point terms added, r²SCAN+rVV10 was off by 0.27 eV on average (31% of their mean size), and too low in 2. On the same structures the error was 0.26 eV (30%) in HSE06-D3(BJ), 0.28 eV (33%) in rev-vdW-DF2, 0.48 eV (56%) in RPBE. Of 5 differences over 0.3 eV between those cases, r²SCAN+rVV10 had the right sign in 3, and was off by 0.45 eV (55%) on average. One reference was measured in supercritical CO₂, and one is our slope through two measured rates. No barrier of a metal precursor, or on a nitride, was checked. As a rough test of energies, one molecule's ligand exchanges in r²SCAN+rVV10 released this share of a whole cycle's measured heat, which includes the film's condensation: 72% for Al₂O₃. RPBE has no dispersion term, so can put a state that dispersion binds, as it does a large adsorbed molecule, far too high. The methods' agreement is therefore also counted without it."}, {"for": ["Ti"], "about": "Plane-wave PAW DFT on slabs in the DFT code, with no zero-point terms. A learned potential proposed the structures, r²SCAN+rVV10 converged them, and any other method is a single point on those. This sort of step missed our check against measurements. Against 4 measured apparent activation energies, of silanes with silica's OH and of water with Al–CH₃, with zero-point terms added, r²SCAN+rVV10 was off by 0.27 eV on average (31% of their mean size), and too low in 2. On the same structures the error was 0.26 eV (30%) in HSE06-D3(BJ), 0.28 eV (33%) in rev-vdW-DF2, 0.48 eV (56%) in RPBE. Of 5 differences over 0.3 eV between those cases, r²SCAN+rVV10 had the right sign in 3, and was off by 0.45 eV (55%) on average. One reference was measured in supercritical CO₂, and one is our slope through two measured rates. No barrier of a metal precursor, or on a nitride, was checked. As a rough test of energies, one molecule's ligand exchanges in r²SCAN+rVV10 released this share of a whole cycle's measured heat, which includes the film's condensation: 72% for Al₂O₃. RPBE has no dispersion term, so can put a state that dispersion binds, as it does a large adsorbed molecule, far too high. The methods' agreement is therefore also counted without it. A value “on a cluster” is a hybrid's on the slab, corrected to the named method on a cluster that is cut from it, and so isn't independent of that hybrid's."}], "members": [{"member": "Hf", "note": "Its own record lists a doubt.", "r²SCAN+rVV10": -1.13, "HSE06-D3(BJ)": -1.29, "rev-vdW-DF2": -1.01, "RPBE": -0.35, "ωB97M-V": -1.15}, {"member": "Ti", "r²SCAN+rVV10": -1.14, "HSE06-D3(BJ)": -1.29, "rev-vdW-DF2": -1.03, "RPBE": -0.31}], "agreement": {"margin": 0.03, "all methods but RPBE": {"on_each_member's_sign": {"agree": 2, "disagree": 0}, "on_each_pair's_order": {"agree": 0, "disagree": 0, "too_close_to_tell": 1}}, "all methods": {"on_each_member's_sign": {"agree": 2, "disagree": 0}, "on_each_pair's_order": {"agree": 0, "disagree": 0, "too_close_to_tell": 1}}, "HSE06-D3(BJ) against r²SCAN+rVV10": {"on_each_member's_sign": {"agree": 2, "disagree": 0}, "on_each_pair's_order": {"agree": 0, "disagree": 0, "too_close_to_tell": 1}, "mean_difference": -0.155, "mean_absolute_difference_as_percent_of_the_mean_size": 13.7, "mean_absolute_difference_in_changes_between_members_as_percent_of_their_mean_size": null}, "rev-vdW-DF2 against r²SCAN+rVV10": {"on_each_member's_sign": {"agree": 2, "disagree": 0}, "on_each_pair's_order": {"agree": 0, "disagree": 0, "too_close_to_tell": 1}, "mean_difference": 0.115, "mean_absolute_difference_as_percent_of_the_mean_size": 10.1, "mean_absolute_difference_in_changes_between_members_as_percent_of_their_mean_size": null}, "RPBE against r²SCAN+rVV10": {"on_each_member's_sign": {"agree": 2, "disagree": 0}, "on_each_pair's_order": {"agree": 0, "disagree": 0, "too_close_to_tell": 1}, "mean_difference": 0.805, "mean_absolute_difference_as_percent_of_the_mean_size": 70.9, "mean_absolute_difference_in_changes_between_members_as_percent_of_their_mean_size": null}}}]}